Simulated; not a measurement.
{"formula": "InN", "space_group": "P6_3mc", "property": "the elastic constants, and the bulk, shear and Young's moduli, in a hybrid", "method": {"name": "small strains in a hybrid, starting from the crystal as relaxed in HSEsol", "program": "dft", "run_in": "HSEsol", "as_run": ["The DFT code strained the relaxed crystal in HSEsol. Its stresses aren't corrected for its coarse k-mesh, since r²SCAN's gap is so narrow that a strain may close it."], "in_general": "The crystal is strained slightly along each independent direction, in the hybrid that relaxed it and its own magnetic order. Each cell's atoms are relaxed on a coarse k-mesh, and r²SCAN's change of stress on a fine one corrects for that, except in a magnetic or correlated insulator, or where a strain nearly closes r²SCAN's gap. The moduli are Hill's means at 0 K. The DFT code relaxes the crystal and each strained cell's atoms, and gives the stresses. Our own scripts combine them and fit the constants."}, "caution": "Some of these results are doubtful; see the notes after them.", "structure": {"cell": {"a": 3.511, "c": 5.658}, "sites": [["In", "2b", "1/3", "2/3", 0], ["N", "2b", "1/3", "2/3", 0.3796]], "relaxed_in": "HSEsol", "starting_structure": "a measured one from the Crystallography Open Database"}, "values": {"bulk_modulus_in_GPa": 154, "shear_modulus_in_GPa": 62, "Young's_modulus_in_GPa": 165}, "notes_on_the_results": {"notes": ["The DFT code strained the relaxed crystal in HSEsol. Its stresses aren't corrected for its coarse k-mesh, since r²SCAN's gap is so narrow that a strain may close it.", "Elastic constants in GPa (atoms relaxed under strains of about 1%, x along a and y in the plane of a and b): C₁₁ = 245, C₁₂ = 121, C₁₃ = 100, C₃₃ = 249, C₄₄ = 56.0.", "A polycrystal, by Hill's mean: bulk modulus 154 GPa, shear modulus 62.3 GPa, Young's modulus 165 GPa, Poisson's ratio 0.32."]}, "run_times": {"this_calculation": ["HSEsol relaxation in a fixed cell for the elastic constants, 5 runs (4 atoms, 144 k-points): from 9 s (1 step) to 94 s (5 steps) on 16 vCPUs (Intel Xeon), summing to 3.5 min."]}}